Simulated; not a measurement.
{"formula": "NbNi2B2", "space_group": "Cmc2_1", "property": "electric field gradients and quadrupole couplings", "method": {"name": "r²SCAN", "program": "our DFT code", "known_error": "In our tests on 74 crystals, 83 quadrupole couplings of various elements lay typically 10% from the measured ones, and within 25% four times in five, though small ones can be far off."}, "notes": ["The gradients are for atoms at rest. Vzz is the tensor's principal value of largest size. A coupling is the size of eQVzz/h, for the isotope's tabulated quadrupole moment Q (Stone, IAEA, INDC(NDS)-0833, 2021). A site's number counts its element's sites in the structure's order."], "caution": "Some of these results are doubtful; see the notes after them.", "values": {"sites": {"Nb": {"Vzz_1e21_V_per_m2": -2.74, "asymmetry": 0.62, "isotope": "93Nb", "quadrupole_coupling_size_MHz": 21.2, "highest_NQR_line_MHz": 3.42}, "Ni1": {"Vzz_1e21_V_per_m2": 1.34, "asymmetry": 0.76, "isotope": "61Ni", "quadrupole_coupling_size_MHz": 5.23, "highest_NQR_line_MHz": 2.86}, "Ni2": {"Vzz_1e21_V_per_m2": -1.09, "asymmetry": 0.25, "isotope": "61Ni", "quadrupole_coupling_size_MHz": 4.29, "highest_NQR_line_MHz": 2.17}, "B1": {"Vzz_1e21_V_per_m2": 0.08, "asymmetry": 0.26, "Vzz_axis": "at 69° to its shortest bond (to B)", "isotope": "11B", "quadrupole_coupling_size_MHz": 0.075, "highest_NQR_line_MHz": 0.038}, "B2": {"Vzz_1e21_V_per_m2": 0.26, "asymmetry": 1.0, "isotope": "11B", "quadrupole_coupling_size_MHz": 0.25, "highest_NQR_line_MHz": 0.144}}}, "structure": {"cell": {"a": 3.239, "b": 9.597, "c": 6.261}, "sites": [["Nb", "4a", 0, 0.0847, 0], ["Ni", "4a", 0, 0.1887, 0.3924], ["Ni", "4a", 0, 0.3813, 0.1516], ["B", "4a", 0, 0.2601, 0.699], ["B", "4a", 0, 0.4332, 0.8097]], "relaxed_in": "r²SCAN", "starting_structure": "a calculated one from the Alexandria database"}, "ground_state": {"method": "r²SCAN", "program": "our DFT code", "energy_above_hull_meV_per_atom": 29, "magnetic_order": "none"}, "notes_on_the_results": {"notes": ["By Löwdin's projections, B1's p orbital along the axis of Vzz holds 0.96 electrons, and the two across it 0.95 each on average; B2's p orbital along the axis of Vzz holds 0.92 electrons, and the two across it 0.95 each on average. These counts move charge from anions to cations, so they compare only between sites with like neighbours, and to about 0.03 electron. In our tests an imbalance of under 0.2 electron followed the gradient poorly.", "The gradient at Ni1 and Ni2 is less sure than the known error says. In our repeats of gradients over 0.3 × 10²¹ V/m² that passed our other checks, our DFT code's and VASP's sizes differed by over a quarter at 17 of 48 sites of Ni and 12 of 44 of Ir, against 4% of all others.", "At Nb, Ni1 and Ni2, a coarser mesh of k-points may change the gradient by up to a quarter, or by 0.04 × 10²¹ V/m² where it is small.", "Where the asymmetry is near 1, Vzz's sign and axis say little.", "The remaining notes are on the crystal's structure and ground state.", "Another structure of this formula, one from Alexandria in space group I4/mmm, lies 16 meV per atom below the crystal."]}, "run_times": {"this_property": ["Our DFT code, r²SCAN single point with electric field gradients, 2 runs (10 atoms): 33 s (1,920 k-points) and 75 s (3,888 k-points) on 16 vCPUs (Intel Xeon).", "Our DFT code, r²SCAN single point (10 atoms, 864 k-points): 91 s on 4 vCPUs (Intel Xeon).", "Together these used 35 vCPU-minutes."]}}